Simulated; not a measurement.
{"formula": "KH3Se2O8", "space_group": "P2_1/c", "property": "a calculation that gave no result", "of": {"calculation": "the study of a defect", "settings": {"put": "Cr", "on": "K", "light": true}}, "method": {"name": "the study of a defect, for the crystal as relaxed in r²SCAN", "program": "VASP 6.6.1"}, "notes": ["The remaining notes are on the crystal's structure and ground state.", "The gap in r²SCAN is typically 20 to 30% too narrow, by our tests."], "structure": {"cell": {"a": 7.87, "b": 11.998, "c": 8.688, "beta": 111.07}, "sites": [["K", "4e", 0.1343, 0.2473, 0.0471], ["H", "4e", 0.2288, 0.5744, 0.4996], ["H", "4e", 0.2602, 0.6254, 0.8465], ["H", "4e", 0.3504, 0.571, 0.2029], ["Se", "4e", 0.0564, 0.4996, 0.2549], ["Se", "4e", 0.4315, 0.7163, 0.0763], ["O", "4e", 0.0485, 0.62, 0.7645], ["O", "4e", 0.0697, 0.1095, 0.278], ["O", "4e", 0.192, 0.0041, 0.649], ["O", "4e", 0.1933, 0.4964, 0.4625], ["O", "4e", 0.2497, 0.7098, 0.5442], ["O", "4e", 0.3782, 0.2206, 0.8802], ["O", "4e", 0.3975, 0.6345, 0.9066], ["O", "4e", 0.46, 0.626, 0.2347]], "relaxed_in": "r²SCAN", "starting_structure": "a measured one from the Crystallography Open Database"}, "ground_state": {"method": "r²SCAN", "program": "our DFT code", "energy_above_hull_meV_per_atom": 2, "magnetic_order": "none"}, "notes_on_the_results": {"notes": ["Its levels aren't settled, since at a charge of +3 and +1 a run didn't finish or didn't settle."]}, "run_times": {"this_calculation": ["Our DFT code, r²SCAN single point (56 atoms, 12 k-points): 16 s on 16 vCPUs (Intel Xeon).", "Our DFT code, HSE06 single point with band energies (56 atoms, 8 k-points, bands at 1 k-point): 4.1 min on 32 vCPUs (Intel Xeon).", "Our DFT code, r²SCAN single point with band energies (56 atoms, 24 k-points, bands at 4 k-points): 23 s on 16 vCPUs (Intel Xeon).", "Our DFT code, r²SCAN DFPT Γ-point phonons, permittivity and Born charges with their ground state (56 atoms, 12 k-points, further k-points of its own for the field's response): 4.4 min on 16 vCPUs (Intel Xeon)."]}}